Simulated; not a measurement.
{"material": "ScPd₃ on InGaP₂(001)", "family": "metallic compounds on III–V and II–VI semiconductors", "design": {"semiconductor": "InGaP2", "face": "(001)", "contact": "ScPd3"}, "name": "ScPd₃ on InGaP₂(001)", "semiconductor": "InGaP2", "semiconductor_face": "(001)", "contact": "ScPd3", "contact_structure": "relaxed from COD 1523568", "contact_space_group": "Pm-3m", "spin": "none, so any magnetic order is left out", "terminating_element": null, "segregated_element": null, "method": "Periodic cells of alternating semiconductor and contact, each with two interfaces and its own orientation of the contact, which takes the strain. The learned potential PET-MAD chose each cell's endings and arrangement. Our DFT code then relaxed all but the semiconductor's middle in r²SCAN (PAW, 480 eV). A barrier joins r²SCAN's Fermi level to the bulk's HSE06 band edges through the electrostatic potential in that middle, with spin–orbit coupling in the valence edge. It and the interface energy are means of the cell's two interfaces. The interface energy is against the bulk semiconductor and the strained contact, whose strain energy is the learned potential's, at the chemical potentials given, which are in the middle of any range that is left free, and against the pure element for any added atoms. That with no reservoir has each cell at the potentials that favour it least, of those that the two crystals allow with the difference between the two mixed elements held as given. A relaxation has settled once its forces are under 0.12 eV/Å and the next step promises under 0.03 eV, or once they are under 0.35 eV/Å and two steps have gained under 0.03 eV.", "check_against_measurements": {"summary": "This method failed its comparison with measurements on such contacts. Against 47 published barriers of cleanly laid contacts on III–V crystals, nearly all pure metals and two on an antimony-covered face, it was 0.30 eV off (root mean square), and 0.19 eV too low on average. The difference between two contacts on one crystal was 0.22 eV off, which is worse than the 0.17 eV of predicting none, though the difference between two semiconductors under one metal did beat that. These compounds, the ordered alloys and interface energies are unchecked. So these values are this method's, and aren't known to be a real contact's.", "properties": {}}, "notes": ["with one cell, the barrier is that of the arrangement found, and another search could give a different one", "every interface is clean and at 0 K; the search lets the outer 3 to 4 Å of each crystal mix, which for a reactive metal can take up most or all of the contact, as that may be only 11 Å thick", "the search is short and can miss the lowest arrangement, and the barriers have no image lowering or band bending", "the k-mesh is shifted to leave out the zone's centre, so states at a band's very edge aren't sampled; a negative barrier means that the Fermi level lies in the band, and its size is rough", "VASP supplied the band edges' small steps from the k-mesh to the true extrema, and the spin–orbit shift", "the two mixed elements' chemical potentials differ as the energies of formation of InP and GaP do, or as nearly as the contact allows", "InGaP₂ is an ordered crystal, which stands for the alloy with equal parts"], "caution": "Some of these results are doubtful; see the notes after them.", "electron_barrier_eV": 0.43, "hole_barrier_eV": 1.3, "hse06_band_gap_eV": 1.73, "interface_energy_J_per_m2": 0.02, "interface_energy_with_no_reservoir_J_per_m2": 0.78, "values_are": "means over the cells", "cells_without_a_result": 0, "barrier_standard_error_eV": 0.14, "barrier_standard_error_is": "from the 0.14 eV by which such a contact's cells usually scatter", "chemical_potentials_against_the_elements_eV": {"In": -0.35, "Ga": -0.64, "P": -0.35, "Sc": -1.77, "Pd": -0.59}, "cells": [{"contact_face": "(100)", "contact_strains_percent": [0.7, 0.7], "area_angstrom2": 64.1, "formula": "Ga16In16P36Pd40Sc16", "electron_barrier_eV": 0.43, "hole_barrier_eV": 1.3, "interface_energy_J_per_m2": 0.02, "k_mesh": [4, 4, 1], "largest_force_eV_per_angstrom": 0.031, "relaxation_settled": true, "thickest_mixed_layer_angstrom": 0.0, "contact_atoms": 56, "contact_atoms_over_3.6_angstrom_from_the_semiconductors": 32, "structure_from_the_learned_potential": {"lattice_angstrom": [[8.004, 0.0, 0.0], [0.0, 8.004, 0.0], [1.996, 1.975, 38.147]], "species": ["Pd", "Pd", "Pd", "Pd", "Pd", "Pd", "Pd", "Pd", "Sc", "Sc", "Sc", "Sc", "Pd", "Pd", "Pd", "Pd", "P", "P", "P", "P", "In", "In", "In", "In", "P", "P", "P", "P", "Ga", "Ga", "Ga", "Ga", "P", "P", "P", "P", "In", "In", "In", "In", "P", "P", "P", "P", "Ga", "Ga", "Ga", "Ga", "P", "P", "P", "P", "In", "In", "In", "In", "P", "P", "P", "P", "Ga", "Ga", "Ga", "Ga", "P", "P", "P", "P", "In", "In", "In", "In", "P", "P", "P", "P", "Ga", "Ga", "Ga", "Ga", "P", "P", "P", "P", "Pd", "Pd", "Pd", "Pd", "Sc", "Sc", "Sc", "Sc", "Pd", "Pd", "Pd", "Pd", "Pd", "Pd", "Pd", "Pd", "Sc", "Sc", "Sc", "Sc", "Pd", "Pd", "Pd", "Pd", "Pd", "Pd", "Pd", "Pd", "Pd", "Pd", "Pd", "Pd", "Sc", "Sc", "Sc", "Sc", "Pd", "Pd", "Pd", "Pd"], "cartesian_positions_angstrom": [[8.008, 2.006, -15.097], [0.005, 6.008, -15.097], [4.007, 2.006, -15.097], [4.006, 6.008, -15.097], [6.009, 8.008, -15.084], [2.007, 8.009, -15.084], [2.007, 4.006, -15.084], [6.009, 4.007, -15.084], [6.007, 6.009, -13.272], [6.008, 2.007, -13.272], [2.005, 2.007, -13.272], [2.006, 6.009, -13.272], [8.006, 8.007, -13.0], [4.004, 8.008, -13.0], [8.006, 4.005, -13.0], [4.004, 4.005, -13.0], [6.008, 4.008, -11.518], [2.006, 8.01, -11.518], [2.006, 4.008, -11.518], [6.008, 8.01, -11.518], [2.005, 6.011, -9.866], [6.007, 6.011, -9.866], [2.005, 2.009, -9.866], [6.007, 2.009, -9.866], [0.003, 2.007, -8.329], [4.005, 6.009, -8.329], [0.003, 6.009, -8.329], [4.005, 2.007, -8.329], [0.003, 0.006, -7.015], [0.003, 4.008, -7.015], [4.005, 8.01, -7.015], [4.005, 4.008, -7.015], [6.006, 0.0, -5.724], [6.006, 4.002, -5.724], [2.004, 8.004, -5.724], [2.004, 4.002, -5.724], [6.003, 6.003, -4.164], [6.003, 2.001, -4.164], [2.001, 6.003, -4.164], [2.001, 2.001, -4.164], [8.004, 6.003, -2.616], [0.0, 2.001, -2.616], [4.002, 6.003, -2.616], [4.002, 2.001, -2.616], [0.0, 0.0, -1.308], [0.0, 4.002, -1.308], [4.002, 8.004, -1.308], [4.002, 4.002, -1.308], [6.003, 0.0, 0.0], [6.003, 4.002, 0.0], [2.001, 8.004, 0.0], [2.001, 4.002, 0.0], [6.003, 6.003, 1.549], [6.003, 2.001, 1.549], [2.001, 6.003, 1.549], [2.001, 2.001, 1.549], [8.004, 6.003, 3.098], [0.0, 2.001, 3.098], [4.002, 6.003, 3.098], [4.002, 2.001, 3.098], [0.0, 0.0, 4.406], [0.0, 4.002, 4.406], [4.002, 8.004, 4.406], [4.002, 4.002, 4.406], [6.004, -0.005, 5.717], [6.004, 3.995, 5.717], [2.002, 7.999, 5.717], [2.002, 3.995, 5.717], [6.0, 5.998, 7.254], [1.998, 5.998, 7.254], [1.998, 1.996, 7.256], [6.0, 1.996, 7.256], [3.999, 5.99, 8.814], [8.001, 5.99, 8.814], [8.001, 1.988, 8.816], [3.999, 1.988, 8.816], [3.999, 7.99, 10.097], [-0.003, 7.99, 10.097], [8.002, 3.989, 10.097], [3.999, 3.989, 10.097], [6.001, 7.987, 11.52], [1.999, 3.984, 11.52], [6.001, 3.984, 11.52], [1.999, 7.987, 11.52], [6.001, 5.984, 13.02], [1.999, 5.984, 13.02], [1.999, 1.982, 13.02], [6.001, 1.982, 13.02], [4.0, 3.981, 13.3], [8.002, 7.983, 13.3], [4.0, 7.982, 13.3], [8.002, 3.98, 13.3], [6.001, 3.982, 15.109], [1.999, 7.984, 15.109], [2.0, 3.982, 15.109], [6.002, 7.984, 15.109], [-0.0, 5.982, 15.117], [4.002, 1.98, 15.117], [4.002, 5.983, 15.117], [-0.0, 1.981, 15.117], [0.0, 7.983, 17.14], [0.0, 3.981, 17.14], [4.003, 7.983, 17.14], [4.003, 3.981, 17.14], [2.0, 1.982, 17.096], [2.0, 5.984, 17.096], [6.002, 1.982, 17.096], [6.002, 5.984, 17.096], [2.001, 7.984, 19.085], [2.001, 3.982, 19.085], [6.003, 7.984, 19.085], [6.003, 3.982, 19.085], [0.001, 1.981, 19.084], [0.001, 5.983, 19.084], [4.003, 1.981, 19.084], [4.003, 5.983, 19.084], [0.001, 7.983, 21.029], [0.0, 3.981, 21.029], [4.003, 7.983, 21.029], [4.003, 3.981, 21.029], [2.0, 1.981, 21.074], [2.0, 5.983, 21.074], [6.002, 1.981, 21.074], [6.002, 5.983, 21.074]]}, "structure_relaxed_in_r2scan": {"lattice_angstrom": [[8.004, 0.0, 0.0], [0.0, 8.004, 0.0], [1.999, 1.979, 38.101]], "species": ["Pd", "Pd", "Pd", "Pd", "Pd", "Pd", "Pd", "Pd", "Sc", "Sc", "Sc", "Sc", "Pd", "Pd", "Pd", "Pd", "P", "P", "P", "P", "In", "In", "In", "In", "P", "P", "P", "P", "Ga", "Ga", "Ga", "Ga", "P", "P", "P", "P", "In", "In", "In", "In", "P", "P", "P", "P", "Ga", "Ga", "Ga", "Ga", "P", "P", "P", "P", "In", "In", "In", "In", "P", "P", "P", "P", "Ga", "Ga", "Ga", "Ga", "P", "P", "P", "P", "In", "In", "In", "In", "P", "P", "P", "P", "Ga", "Ga", "Ga", "Ga", "P", "P", "P", "P", "Pd", "Pd", "Pd", "Pd", "Sc", "Sc", "Sc", "Sc", "Pd", "Pd", "Pd", "Pd", "Pd", "Pd", "Pd", "Pd", "Sc", "Sc", "Sc", "Sc", "Pd", "Pd", "Pd", "Pd", "Pd", "Pd", "Pd", "Pd", "Pd", "Pd", "Pd", "Pd", "Sc", "Sc", "Sc", "Sc", "Pd", "Pd", "Pd", "Pd"], "cartesian_positions_angstrom": [[8.006, 2.004, -15.093], [0.002, 6.006, -15.093], [4.004, 2.004, -15.093], [4.004, 6.006, -15.093], [6.005, 8.007, -15.073], [2.003, 8.007, -15.073], [2.003, 4.005, -15.073], [6.005, 4.005, -15.073], [6.005, 6.006, -13.295], [6.005, 2.004, -13.295], [2.003, 2.004, -13.295], [2.003, 6.006, -13.295], [8.007, 8.007, -13.019], [4.004, 8.007, -13.019], [8.007, 4.005, -13.019], [4.004, 4.005, -13.019], [6.006, 4.005, -11.513], [2.004, 8.007, -11.513], [2.004, 4.005, -11.513], [6.006, 8.007, -11.513], [2.003, 6.006, -9.894], [6.005, 6.006, -9.894], [2.003, 2.004, -9.894], [6.005, 2.004, -9.894], [0.002, 2.003, -8.341], [4.004, 6.005, -8.341], [0.002, 6.005, -8.341], [4.004, 2.003, -8.341], [0.002, 0.002, -7.03], [0.002, 4.004, -7.03], [4.004, 8.006, -7.03], [4.004, 4.004, -7.03], [6.005, 0.0, -5.716], [6.005, 4.003, -5.716], [2.003, 8.005, -5.716], [2.003, 4.003, -5.716], [6.003, 6.003, -4.164], [6.003, 2.001, -4.164], [2.001, 6.003, -4.164], [2.001, 2.001, -4.164], [8.004, 6.003, -2.616], [0.0, 2.001, -2.616], [4.002, 6.003, -2.616], [4.002, 2.001, -2.616], [0.0, 0.0, -1.308], [0.0, 4.002, -1.308], [4.002, 8.004, -1.308], [4.002, 4.002, -1.308], [6.003, 0.0, 0.0], [6.003, 4.002, 0.0], [2.001, 8.004, 0.0], [2.001, 4.002, 0.0], [6.003, 6.003, 1.549], [6.003, 2.001, 1.549], [2.001, 6.003, 1.549], [2.001, 2.001, 1.549], [8.004, 6.003, 3.098], [0.0, 2.001, 3.098], [4.002, 6.003, 3.098], [4.002, 2.001, 3.098], [0.0, 0.0, 4.406], [0.0, 4.002, 4.406], [4.002, 8.004, 4.406], [4.002, 4.002, 4.406], [6.003, -0.004, 5.718], [6.003, 3.998, 5.718], [2.001, 8.0, 5.719], [2.001, 3.998, 5.719], [6.002, 5.998, 7.276], [2.0, 5.998, 7.276], [2.0, 1.996, 7.276], [6.002, 1.996, 7.276], [4.001, 5.993, 8.83], [8.003, 5.993, 8.83], [8.003, 1.991, 8.83], [4.001, 1.991, 8.83], [4.001, 7.993, 10.127], [-0.001, 7.993, 10.127], [8.003, 3.991, 10.127], [4.001, 3.991, 10.127], [6.002, 7.99, 11.516], [2.0, 3.988, 11.516], [6.002, 3.988, 11.516], [2.0, 7.99, 11.516], [6.002, 5.987, 13.029], [2.0, 5.987, 13.029], [2.001, 1.985, 13.029], [6.002, 1.985, 13.029], [4.002, 3.985, 13.33], [8.004, 7.987, 13.33], [4.002, 7.987, 13.33], [8.004, 3.985, 13.33], [6.003, 3.984, 15.098], [2.001, 7.986, 15.098], [2.001, 3.984, 15.098], [6.003, 7.986, 15.098], [-0.0, 5.985, 15.118], [4.002, 1.983, 15.118], [4.002, 5.985, 15.118], [-0.0, 1.983, 15.118], [-0.0, 7.985, 17.153], [-0.0, 3.983, 17.153], [4.002, 7.985, 17.153], [4.002, 3.983, 17.153], [2.001, 1.982, 17.074], [2.001, 5.984, 17.074], [6.003, 1.982, 17.074], [6.003, 5.984, 17.074], [2.001, 7.985, 19.063], [2.001, 3.983, 19.063], [6.003, 7.985, 19.063], [6.003, 3.983, 19.063], [-0.0, 1.982, 19.07], [-0.0, 5.984, 19.07], [4.002, 1.982, 19.07], [4.002, 5.984, 19.07], [-0.0, 7.985, 20.979], [-0.0, 3.983, 20.979], [4.002, 7.985, 20.979], [4.002, 3.983, 20.979], [2.001, 1.982, 21.057], [2.001, 5.984, 21.057], [6.003, 1.982, 21.057], [6.003, 5.984, 21.057]]}}], "notes_on_the_results": {"notes": ["in cell 1 the two interfaces together are rich in the semiconductor's anions, as the search could choose among a face's endings and add atoms; a real contact with fewer to draw on could have another barrier", "the search could add or remove atoms at the chemical potentials given, as if from a reservoir, and the interface energy includes what that gained; had the two crystals been their only source, with pure elements left over or the alloy's proportions shifted, the same cells would give 0.78 J/m², or less if those elements reacted in turn", "along (001) this ordered alloy is a stack of pure planes, and the search tried only three of each face's four endings, so which parent compound's layer meets the contact, and a surplus of up to a plane, may come from that limit or from only a slight preference"]}, "run_times": ["structure search with the learned potential PET-MAD, 3 runs (123 to 166 atoms): 580 to 1,259 s each on 16 vCPUs (AMD EPYC, Intel Xeon).", "r²SCAN relaxation in our DFT code (124 atoms): 238 s on 16 vCPUs (Intel Xeon).", "r²SCAN single point in our DFT code (124 atoms): 1,419 s on 16 vCPUs (Intel Xeon)."]}